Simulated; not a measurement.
{"material": "Fm-3m SrF₂(111) on Fm-3m VN(100)", "what": "A dielectric film's permittivity, and the inverse capacitance of its ideal interface, calculated in r²SCAN+rVV10", "check_against_measurements": "The interface capacitance from this method failed its check against measurements, so it is only an ideal, abrupt interface's and shouldn't be taken for a real device's. On six measured capacitors it did worse than guessing, being about 60 m²/F too low for two of amorphous Al₂O₃, for which sapphire stood in, and from 7 too low to 9 too high for the others. The permittivities were far better than guessing, but also missed the bars that were set beforehand: the static one through a few crystals with soft modes, and the electronic one narrowly.", "cell": {"method": "Both lattices are from r²SCAN+rVV10 in VASP, and the electrode is strained to fit the film. This is the pair's smallest fit, whose faces needn't be those that would grow. The learned potential PET-MAD, with D3's dispersion, relaxed 32 placings and chose the endings and how the two lie. r²SCAN+rVV10 in our DFT code then relaxed the stack to 0.01 eV/Å, within any symmetry that it nearly had, and with the electrode's last 3 Å held where that potential left it. The DFT runs have no spin. It wasn't searched for unstable modes, and nothing tests whether the two would react.", "film": {"bulk_lattice_lengths_A": [5.774, 5.774, 5.774], "atoms": 63, "thickness_between_outer_atoms_A": 21.7, "plane_at_the_interface_before_relaxing": "3 F"}, "electrode": {"bulk_lattice_lengths_A": [4.099, 4.099, 4.099], "atoms": 50, "thickness_between_outer_atoms_A": 8.3, "plane_at_the_interface_before_relaxing": "5 V and 5 N", "strain_in_the_plane": "+3.5% and −0.4%"}, "shortest_distance_across": "2.14 Å, from the electrode's V to the film's F"}, "definitions": "The permittivity is along the film's normal. For a film of thickness t, 1/C per area is t/(ε ε₀) plus this one interface's inverse capacitance, and a capacitor's other interface adds its own. t counts from where the film would begin if all its atoms had the density of its middle, and each Å by which that plane is moved into the film adds 11.29/ε m²/F. A negative value only means that the film acts thinner than t. The added oxide thickness is the same quantity in Å of SiO₂. The electrode's imperfect screening is included. A small part of that, the Fermi level's rise within its bands, was worked out from its levels outside the program. Here t counts from 1.25 Å above the electrode's highest atom. Our DFT code's own output counts t from the input's dielectric_boundary, midway between the two sides, and lacks that small part, so it prints another value.", "with_relaxed_ions": {"method": "r²SCAN+rVV10, on 7×3 k-points with 0.15 eV of Gaussian smearing. A charged sheet over the film draws in 3×10¹² electrons per cm², and the values come from a straight line through the potential's change in the film. The ions relax in its field, at 0 K, with the film free along its normal and in shear but clamped in its plane. Constant forces cancel those that the first relaxation left.", "program": "Our DFT code (PAW, 500 eV)", "known_error": "The permittivity was a median of 4% from measurements at room temperature, on 39 crystals, but four of the five measured above 30 came out 18 to 110% too high. The inverse capacitance failed its check, and in trials on about 40 stacks a thicker film, a tighter relaxation or an electrode's finer k-mesh moved it by up to 0.8 m²/F, but for one that then fell into another structure.", "errors_from_the_lines_bend_and_any_leak_alone": {"permittivity": 0.003, "inverse_capacitance_m2_per_F": 0.01}, "static_permittivity": 6.39, "inverse_interface_capacitance_m2_per_F": 0.1, "added_oxide_thickness_A": 0.0}, "with_frozen_ions": {"method": "r²SCAN+rVV10, on 7×3 k-points with 0.15 eV of Gaussian smearing. A charged sheet over the film draws in 3×10¹² electrons per cm², and the values come from a straight line through the potential's change in the film. The ions are frozen.", "program": "Our DFT code (PAW, 500 eV)", "known_error": "The permittivity was 5% too high on average, against 36 measured crystals. This inverse capacitance wasn't compared with measurements. A k-mesh twice as fine moved it by up to 0.3 m²/F on ten electrodes. VASP repeated it within 0.5 on five of the six stacks that had a value in both codes.", "errors_from_the_lines_bend_and_any_leak_alone": {"permittivity": 0.0006, "inverse_capacitance_m2_per_F": 0.02}, "electronic_permittivity": 2.18, "inverse_interface_capacitance_m2_per_F": 3.0, "added_oxide_thickness_A": 1.0}, "bulk_crystal": {"method": "The dielectric response of the film's bulk crystal in r²SCAN+rVV10, along the film's normal, at 0 K and in a fixed cell", "program": "our DFT code", "known_error": "Against measurements, the electronic value was 5% too high on average (41 crystals). The static one was a median of 5% off (43), but up to 60% too high where a mode is soft, and over three times too high in rutile.", "pressure_at_this_lattice_GPa": -0.4, "static_permittivity": 6.49, "electronic_permittivity": 2.18}, "structure": {"about": "As relaxed above. The first 63 atoms are the film's.", "cell_in_the_plane_A": [[4.083, 0.0], [-2.041, 10.607]], "symbols": "F Sr F F Sr F F Sr F F Sr F F Sr F F Sr F F Sr F F Sr F F Sr F F Sr F F Sr F F Sr F F Sr F F Sr F F Sr F F Sr F F Sr F F Sr F F Sr F F Sr F F Sr F V N V N V N V N V N V N V N V N V N V N V N V N V N V N V N V N V N V N V N V N V N V N V N V N V N", "positions_A": "0.02 2.30 37.98; -2.02 10.55 37.17; 2.06 1.12 36.33; 0.02 -0.06 34.70; 2.06 1.12 33.86; 0.02 2.30 33.03; 2.06 1.12 31.36; 0.02 2.30 30.54; 0.02 -0.06 29.71; 0.02 2.30 28.04; 0.02 -0.06 27.22; 2.06 1.12 26.39; 0.01 -0.05 24.72; 2.05 1.13 23.89; 0.01 2.30 23.06; 2.05 1.13 21.39; 0.01 2.29 20.56; 2.05 10.54 19.74; 0.01 2.20 18.06; 2.05 10.52 17.22; 2.05 0.93 16.35; 2.06 5.84 37.98; 2.06 3.48 37.17; 0.02 4.66 36.33; 2.06 3.48 34.70; 0.02 4.66 33.86; 2.06 5.84 33.03; 0.02 4.66 31.36; 2.06 5.84 30.54; 2.06 3.48 29.71; 2.06 5.84 28.04; 2.06 3.48 27.21; 0.02 4.66 26.38; 2.06 3.48 24.72; 0.01 4.66 23.89; 2.05 5.84 23.06; 0.01 4.65 21.39; 2.05 5.85 20.57; 2.05 3.48 19.72; 2.05 5.99 18.11; 2.05 3.47 17.28; 0.01 4.66 16.90; 0.02 9.37 37.98; 0.02 7.01 37.17; 2.06 8.19 36.33; 0.02 7.01 34.70; 2.06 8.19 33.86; 0.02 9.37 33.03; 2.06 8.19 31.36; 0.02 9.37 30.54; 0.02 7.01 29.71; 0.02 9.37 28.04; 0.02 7.01 27.21; 2.06 8.19 26.39; 0.01 7.01 24.72; 2.05 8.19 23.90; 0.01 9.38 23.07; 2.05 8.20 21.41; 0.01 9.38 20.58; 0.01 7.03 19.76; 0.01 9.36 18.10; 0.01 7.05 17.28; 2.04 8.30 16.30; 2.03 4.46 6.23; -0.01 4.46 6.00; -0.01 4.46 8.03; 2.03 4.46 8.12; 2.12 4.58 10.08; 0.04 4.37 10.06; -0.12 4.69 12.03; 1.95 4.45 12.06; 2.07 4.58 13.91; -0.03 4.59 14.13; 2.03 8.70 6.23; -0.01 8.70 6.00; -0.01 8.71 8.03; 2.03 8.71 8.12; 2.13 8.84 10.27; 0.04 8.65 10.10; -0.08 8.89 12.08; 2.02 8.76 12.26; 2.08 8.39 14.15; -0.02 8.55 14.28; -0.01 6.58 6.23; 2.03 6.58 6.00; 2.03 6.58 8.03; -0.01 6.58 8.12; -0.07 6.42 10.13; 2.03 6.64 10.11; 2.14 6.59 12.14; 0.08 6.73 12.06; -0.07 6.59 13.90; 1.99 6.50 14.26; -0.01 2.33 6.23; 2.03 2.34 6.00; 2.03 2.34 8.03; -0.01 2.34 8.12; 0.05 2.15 10.22; 2.02 2.29 10.15; 1.94 2.31 12.21; -0.08 2.50 12.14; 0.00 2.57 13.98; 2.03 2.67 14.34; 2.03 0.21 6.23; -0.01 0.22 6.00; -0.01 0.22 8.03; 2.03 0.22 8.12; 1.95 0.08 10.31; 4.03 0.19 10.15; 0.11 0.42 12.25; 2.11 0.22 12.34; 2.02 0.76 14.22; 0.01 0.52 14.33"}, "run_times": ["structure search with the learned potential PET-MAD and D3 (113 atoms): 327 s on 16 vCPUs (AMD EPYC).", "r²SCAN+rVV10 relaxation of the stack in our DFT code (113 atoms): 472 s on 16 vCPUs (AMD EPYC).", "r²SCAN+rVV10 gating of the stack with frozen ions in our DFT code (113 atoms): 737 s on 16 vCPUs (AMD EPYC).", "r²SCAN+rVV10 gating of the stack with relaxed ions in our DFT code (113 atoms): 2,621 s on 32 vCPUs (AMD EPYC).", "r²SCAN+rVV10 dielectric response of the bulk crystal in our DFT code (3 atoms): 11 s on 16 vCPUs (AMD EPYC)."]}